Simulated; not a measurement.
{"series": "Binding of C₂H₄N₄, to give M(III) with 1 × 3-amino-1,2,4-triazole, at a net charge of +3", "what_changes": "the element M", "about": "These values are gathered from the members' own records, and the series may have further members that aren't given here. A pair of members is compared in the methods that have both. The methods disagree on it if two put it in opposite orders, each by more than any stated margin, and it's otherwise too close to tell if one is within that margin. Signs are counted likewise. A percentage is null where the mean size is within the margin. Agreement between methods doesn't show that they're right.", "quantities": [{"quantity": "log₁₀ K of binding, with 12 outer waters", "methods_and_checks": ["Single points in def2-TZVPD and SMD water, with any CCSD(T) in a local approximation (DLPNO) and near its basis limit, on B3LYP-D4's structures and vibrations of the lowest forms that a learned potential proposed, at 25 °C. Any CCSD(T) has ωB97M-V's outer waters. All methods share their arrangements, which scatter by about 6 kJ/mol a solute, so small differences between members may be chance. Against 553 binding constants that were measured, or follow from measured constants, ωB97M-V's values with 12 outer waters were 2.5 powers of ten off on average (50% of their mean size), with a mean error of +1.8. The other methods' average misses were: PBE0-D3(BJ) 3.3, r²SCAN-D4 2.9, CCSD(T) 2.5 (on 131). Between like-charged cases that differ only in the ion or the ligand, the 2741 changes were off by 67% of their measured mean size, and 92% of the 1754 of a power of ten or more had the right sign. Within one oxidation state, the 2708 changes were off by 67% of their measured mean size, and 92% of the 1736 of a power of ten or more had the right sign. The check of ωB97M-V, whose marks were 2 powers of ten, 50% and 85%, was missed."], "members": [{"member": "Fe", "note": "[Fe(H₂O)₆]³⁺ + C₂H₄N₄ ⇌ [Fe(C₂H₅N₄)(OH)(H₂O)₄]³⁺ + H₂O.", "ωB97M-V": 1.0, "PBE0-D3(BJ)": 1.5, "r²SCAN-D4": 2.3}, {"member": "Ga", "note": "[Ga(H₂O)₆]³⁺ + C₂H₄N₄ ⇌ [Ga(C₂H₄N₄)(H₂O)₅]³⁺ + H₂O.", "ωB97M-V": 4.7, "PBE0-D3(BJ)": 4.9, "r²SCAN-D4": 4.2, "CCSD(T)": 4.7}, {"member": "Ru", "note": "[Ru(H₂O)₆]³⁺ + C₂H₄N₄ ⇌ [Ru(C₂H₄N₄)(H₂O)₅]³⁺ + H₂O.", "ωB97M-V": 9.5, "PBE0-D3(BJ)": 9.5, "r²SCAN-D4": 9.9}, {"member": "In", "note": "[In(H₂O)₆]³⁺ + C₂H₄N₄ ⇌ [In(C₂H₄N₄)(H₂O)₅]³⁺ + H₂O.", "ωB97M-V": 3.9, "PBE0-D3(BJ)": 3.4, "r²SCAN-D4": 3.3, "CCSD(T)": 3.5}], "agreement": {"margin": 0.5, "all methods": {"on_each_member's_sign": {"agree": 4, "disagree": 0}, "on_each_pair's_order": {"agree": 6, "disagree": 0}}, "PBE0-D3(BJ) against ωB97M-V": {"on_each_member's_sign": {"agree": 4, "disagree": 0}, "on_each_pair's_order": {"agree": 6, "disagree": 0}, "mean_difference": 0.05, "mean_absolute_difference_as_percent_of_the_mean_size": 6.3, "mean_absolute_difference_in_changes_between_members_as_percent_of_their_mean_size": 12.2}, "r²SCAN-D4 against ωB97M-V": {"on_each_member's_sign": {"agree": 4, "disagree": 0}, "on_each_pair's_order": {"agree": 6, "disagree": 0}, "mean_difference": 0.15, "mean_absolute_difference_as_percent_of_the_mean_size": 14.7, "mean_absolute_difference_in_changes_between_members_as_percent_of_their_mean_size": 25.1}, "CCSD(T) against ωB97M-V": {"on_each_member's_sign": {"agree": 2, "disagree": 0}, "on_each_pair's_order": {"agree": 1, "disagree": 0}, "mean_difference": -0.2, "mean_absolute_difference_as_percent_of_the_mean_size": 4.7, "mean_absolute_difference_in_changes_between_members_as_percent_of_their_mean_size": 50.0}}}, {"quantity": "log₁₀ K of binding, with no outer waters", "methods_and_checks": ["Single points in def2-TZVPD and SMD water, with any CCSD(T) in a local approximation (DLPNO) and near its basis limit, on B3LYP-D4's structures and vibrations of the lowest forms that a learned potential proposed, at 25 °C. Each species' form was chosen by ωB97M-V, allowing for outer waters, and so needn't be its lowest without them, or in another method. Against 553 binding constants that were measured, or follow from measured constants, ωB97M-V's values with no outer waters were 9.3 powers of ten off on average (185% of their mean size), with a mean error of +9.3. The other methods' average misses were: PBE0-D3(BJ) 10.0, r²SCAN-D4 10.1, LC-ωPBE-D3(BJ) 10.4, CCSD(T) 9.1 (on 188). Between like-charged cases that differ only in the ion or the ligand, the 2741 changes were off by 121% of their measured mean size, and 93% of the 1754 of a power of ten or more had the right sign. Within one oxidation state, the 2708 changes were off by 120% of their measured mean size, and 93% of the 1736 of a power of ten or more had the right sign. The check of ωB97M-V, whose marks were 2 powers of ten, 50% and 85%, was missed."], "members": [{"member": "Fe", "note": "[Fe(H₂O)₆]³⁺ + C₂H₄N₄ ⇌ [Fe(C₂H₅N₄)(OH)(H₂O)₄]³⁺ + H₂O.", "ωB97M-V": 5.2, "PBE0-D3(BJ)": 6.8, "r²SCAN-D4": 7.4, "LC-ωPBE-D3(BJ)": 7.9}, {"member": "Ga", "note": "[Ga(H₂O)₆]³⁺ + C₂H₄N₄ ⇌ [Ga(C₂H₄N₄)(H₂O)₅]³⁺ + H₂O.", "ωB97M-V": 3.5, "PBE0-D3(BJ)": 4.3, "r²SCAN-D4": 3.2, "LC-ωPBE-D3(BJ)": 4.9, "CCSD(T)": 3.5}, {"member": "Ru", "note": "[Ru(H₂O)₆]³⁺ + C₂H₄N₄ ⇌ [Ru(C₂H₄N₄)(H₂O)₅]³⁺ + H₂O.", "ωB97M-V": 11.1, "PBE0-D3(BJ)": 13.4, "r²SCAN-D4": 13.5, "LC-ωPBE-D3(BJ)": 12.4}, {"member": "In", "note": "[In(H₂O)₆]³⁺ + C₂H₄N₄ ⇌ [In(C₂H₄N₄)(H₂O)₅]³⁺ + H₂O.", "ωB97M-V": 4.3, "PBE0-D3(BJ)": 5.4, "r²SCAN-D4": 4.4, "LC-ωPBE-D3(BJ)": 5.7, "CCSD(T)": 4.0}], "agreement": {"margin": 0.5, "all methods": {"on_each_member's_sign": {"agree": 4, "disagree": 0}, "on_each_pair's_order": {"agree": 5, "disagree": 0, "too_close_to_tell": 1}}, "PBE0-D3(BJ) against ωB97M-V": {"on_each_member's_sign": {"agree": 4, "disagree": 0}, "on_each_pair's_order": {"agree": 6, "disagree": 0}, "mean_difference": 1.45, "mean_absolute_difference_as_percent_of_the_mean_size": 24.1, "mean_absolute_difference_in_changes_between_members_as_percent_of_their_mean_size": 21.1}, "r²SCAN-D4 against ωB97M-V": {"on_each_member's_sign": {"agree": 4, "disagree": 0}, "on_each_pair's_order": {"agree": 6, "disagree": 0}, "mean_difference": 1.1, "mean_absolute_difference_as_percent_of_the_mean_size": 20.7, "mean_absolute_difference_in_changes_between_members_as_percent_of_their_mean_size": 43.0}, "LC-ωPBE-D3(BJ) against ωB97M-V": {"on_each_member's_sign": {"agree": 4, "disagree": 0}, "on_each_pair's_order": {"agree": 6, "disagree": 0}, "mean_difference": 1.7, "mean_absolute_difference_as_percent_of_the_mean_size": 28.2, "mean_absolute_difference_in_changes_between_members_as_percent_of_their_mean_size": 17.7}, "CCSD(T) against ωB97M-V": {"on_each_member's_sign": {"agree": 2, "disagree": 0}, "on_each_pair's_order": {"agree": 0, "disagree": 0, "too_close_to_tell": 1}, "mean_difference": -0.15, "mean_absolute_difference_as_percent_of_the_mean_size": 3.8, "mean_absolute_difference_in_changes_between_members_as_percent_of_their_mean_size": 37.5}}}, {"quantity": "the product's shortest bond from the centre to that ligand, in Å", "methods_and_checks": ["B3LYP-D4 in C-PCM water, with no outer waters. Each species' form was chosen by ωB97M-V, allowing for outer waters, and so needn't be its lowest without them, or in another method."], "members": [{"member": "Fe", "note": "In [Fe(C₂H₅N₄)(OH)(H₂O)₄]³⁺.", "B3LYP-D4": 2.107}, {"member": "Ga", "note": "In [Ga(C₂H₄N₄)(H₂O)₅]³⁺.", "B3LYP-D4": 1.987}, {"member": "Ru", "note": "In [Ru(C₂H₄N₄)(H₂O)₅]³⁺.", "B3LYP-D4": 1.98}, {"member": "In", "note": "In [In(C₂H₄N₄)(H₂O)₅]³⁺.", "B3LYP-D4": 2.168}]}]}